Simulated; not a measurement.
{"material": "amorphous In₆₀Ga₃₂Zn₈ oxide", "family": "amorphous oxide semiconductors", "design": {"base": "In", "second": "Zn", "second_percent": 8, "third": "Ga", "third_percent": 32, "fourth": null, "fourth_percent": 0}, "nominal_atomic_percent": {"Ga": 13.01, "In": 24.39, "O": 59.35, "Zn": 3.25}, "method": "The learned potential PET-MAD-S 1.6 cooled 6 melts of about 100 atoms (starting temperature 3300 to 3700 K) at 74 to 240 K/ps, with its pressure corrected to DFT's, to 45% of their starting temperature, and then to 300 K in a few ps. r²SCAN+rVV10 then relaxed each glass's atoms and volume at 0 K. Springs kept the hot anions from pairing. So fast a quench leaves more disorder than a real glass has, and the composition may really crystallise or unmix. VASP then calculated the cells in r²SCAN+rVV10 at one k-point, without spin. A cell counts as relaxed if no force is over 0.15 eV/Å. A learned potential proposes how the ions follow a strain or a field, and directions in which it slides are pinned. That can leave one cell's modulus a fifth too high. The moduli are Voigt's averages, an upper bound. Neighbours are counted within 1.32 times the cation's usual distance to its three nearest anions, and their means are over the cations. The mean bond length averages each kind of bond's median. The formation energy is from the elements' crystals and molecules, whose runs had their own cutoff and k-meshes, with no correction. The electrons' responses are plain r²SCAN's. ε∞ is from our DFT code, by perturbation theory on a 3×3×3 mesh, with the cells as VASP had relaxed them. The ions' part of κ is VASP's, with Born charges from a finite field at one k-point. The spectrum is VASP's, of independent electrons on a 3×3×3 mesh, with the empty bands raised by HSE06's shift. Tauc's line is fitted where α is 30,000 to 200,000 per cm, and no gap is given where it ends well below the cells' lowest transitions. The index is at 633 nm, from our DFT code's ε∞, with that spectrum's dispersion.", "check_against_measurements": {"summary": "Against measurements on dense films and bulk glasses of oxides and oxynitrides, this method's mean error, and its root-mean-square error in a change, were: density 1% low and 5% (45 cases); Young's modulus 18% low and 21% (29 cases); index 1% high and 3% (34 cases); dielectric constant κ 3% low and 37% (76 cases); Tauc gap 13% low and 23% (31 cases, and 1 with no value). Over amorphous materials of all sorts, they were 1% high and 2% for 50 bond lengths, and 1% high and 13% for 53 coordination numbers. No formation energy or thermal conductivity was compared. Those cases had ε∞ from VASP's finite field at one k-point, so the index and κ with our DFT code's ε∞ haven't been compared with measurements.", "properties": {"density": {"bar": "met", "least_change_taken_as_resolved": "12%"}, "Young's modulus": {"bar": "missed, with an error in a change of 21% (23% among films), against a bar of 11% and 64% for predicting no change", "least_change_taken_as_resolved": "26%"}, "refractive index": {"bar": "missed, with an error in a change of 4.1% among films, against a bar of 3.5% and 19% for predicting no change", "least_change_taken_as_resolved": "7%"}, "dielectric constant κ": {"bar": "missed, with an error in a change of 37% (45% among films), against a bar of 15% and 90% for predicting no change", "least_change_taken_as_resolved": "57%"}, "mean bond length": {"bar": "missed, with an error in a change of 2.7% among films, against a bar of 2% and 22% for predicting no change", "least_change_taken_as_resolved": "4%"}, "mean coordination number": {"bar": "missed, with an error in a change of 13% (15% among films), against a bar of 10% and 69% for predicting no change", "least_change_taken_as_resolved": "17%"}}}, "density_g_per_cm3": {"mean": 6.274, "standard_error": 0.041, "cells": 6}, "youngs_modulus_gpa": {"mean": 103.746, "standard_error": 5.708, "cells": 6}, "refractive_index": {"mean": 2.105, "standard_error": 0.007, "cells": 4}, "static_dielectric_constant": {"mean": 13.95, "standard_error": 0.346, "cells": 4}, "mean_coordination": {"mean": 5.14, "standard_error": 0.028, "cells": 6}, "mean_bond_length_angstrom": {"mean": 2.069, "standard_error": 0.003, "cells": 6}, "formation_energy_ev_per_atom": {"mean": -1.834, "standard_error": 0.005, "cells": 6}, "reuss_lower_bound_on_youngs_modulus_gpa": 90.528, "neighbours": {"Ga": {"O": {"number": 4.487, "median_distance_angstrom": 1.885}}, "In": {"O": {"number": 5.582, "median_distance_angstrom": 2.154}}, "O": {"Ga": {"number": 0.986, "median_distance_angstrom": 1.885}, "In": {"number": 2.296, "median_distance_angstrom": 2.154}, "Zn": {"number": 0.237, "median_distance_angstrom": 2.007}}, "Zn": {"O": {"number": 4.421, "median_distance_angstrom": 2.007}}}, "notes_on_the_results": {"remarks": ["1 of the 6 melts showed Bragg peaks at first, and ended amorphous only when cooled again, faster.", "HSE06's highest filled and lowest empty levels at Γ, which may be a defect's, lie 2.09, 2.43, 2.30, 2.47 eV apart in the cells. It puts the six levels on each side of the gap 1.12 eV further apart, on average, than r²SCAN does.", "No Tauc gap is given, since the fitted line ends below the cells' lowest transitions.", "The cells' own indices are 2.122, 2.090, 2.113, 2.096, and those cells' mean density is 6.265 g/cm³."]}, "run_times": ["r²SCAN response to a field in our DFT code, 4 runs (98 to 101 atoms): 26 to 36 s each on one H100."]}